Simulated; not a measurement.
{"property": "adsorption energy", "adsorbate": "SiH3", "adsorbate_name": "silyl radical", "adsorbate_formula": "H3Si", "surface": "bare W(110)", "series": ["Adsorption of SiHx on bare W(110), changing the number of H", "Adsorption of SiH3 on the close-packed faces of bare metals, changing the metal", "Adsorption of SiH3 on the metals, nitrides and oxides that meet in selective deposition, changing the surface"], "definition": "The energy of the slab with one adsorbate, less those of the relaxed clean slab and the free adsorbate, so that a negative one means binding. It has no zero-point, thermal or spin–orbit term.", "method": "Plane-wave PAW DFT, with a dipole correction and Gaussian smearing of 0.2 eV, extrapolated to none. r²SCAN+rVV10 relaxed the slabs at a cutoff of 570 eV with a Γ-centred 3×3 mesh. rev-vdW-DF2, vdW-DF2 and RPBE each relaxed the lowest structure and its references again, with no search of its own (so a looser form may be lower in it) and with the slab scaled to its own lattice, at 510 eV (570 for vdW-DF2). The free adsorbate is in a box, at Γ with 0.01 eV of smearing. The DFT code's cutoffs are the middle of a smooth edge, and its single points have its search for lower electronic states. The slab's runs have no spin, and that with the adsorbate was tested for a magnetic state.", "slab": "The slab was cut from the bulk crystal, with 4 atomic layers. The lowest 2 are held at the bulk's places. Its cell has 64 W, and one adsorbate on one side, which is 0.88 per nm².", "search": "The learned potential PET-MAD with D3 and another learned potential proposed poses from 208 starts and 48 further moves. DFT took a few steps in 4 trials, and went on to relax 1. The search was for the whole molecule, and didn't look for its reactions, whose products may lie much lower. Starts were put in contact, so a barrier may lie between the gas and a structure here.", "known_errors": "Against 21 measured energies of atoms, CH₃, CO and NO on late transition metals, most at a higher coverage than ours, r²SCAN+rVV10 failed our check. It missed them by 0.55 eV on average (23% of their mean), always binding too strongly, and changes between like cases by 0.14 eV (38%). The other methods' errors in the energies were 20% in rev-vdW-DF2, 8% in vdW-DF2 and 8% in RPBE. For CO and NO alone r²SCAN+rVV10's error was 51%, and it put CO on another site on 4 of 5 metals where it is measured on top. None of those adsorbates had Si. Against the RPA on its own structures, on Cu, Ru, Mo and TiN, r²SCAN+rVV10 bound molecules more strongly by 0.42 eV on average (44%, in 38 cases), and atoms and radicals by 0.45 eV (12%, in 17). rev-vdW-DF2 did so by 21% and 13%. In 70 random cases, two searches that were at least as thorough as this one differed by over 0.05 eV in five (by up to 1.2 eV, or about 50%), and in a sixth only one of them found a minimum with the molecule whole. So a lower structure is missed in a few per cent or more. In 25 cases, 1.3 to 2 times the area moved the energy by 0.02 eV on average (1%), and 0.19 at most. On ten metallic faces two more held layers moved CO's and O's energies by 0.06 eV on average (2%), and by 0.13 at most.", "doubts": ["Some of these results are doubtful; see the notes after them."], "adsorption_energy_eV": {"r²SCAN+rVV10": -4.33, "rev-vdW-DF2": -3.99, "vdW-DF2": -2.94, "RPBE": -3.49}, "agreement": "The 4 functionals agree on the sign. They span 1.39 eV, or 32% of r²SCAN+rVV10's value.", "in_r²SCAN+rVV10": {"geometry": {"about": "A bond here is a distance within 0.4 Å of the sum of two covalent radii, or 0.3 Å with H.", "binding": "Its Si is bonded to 3 W of the surface; 2 of its H are each bonded to 1 W of the surface.", "bonds_to_the_surface": {"adsorbate Si (which had bonds to 3 H) to surface W": {"ang": [2.49, 2.54, 2.56], "bond_index_ICOBI": [0.59, 0.38, 0.38]}, "adsorbate H (which had bonds to 1 Si) to surface W": {"ang": [1.82, 1.83], "bond_index_ICOBI": [0.36, 0.32]}}, "height_of_its_lowest_Si_over_the_outermost_W_ang": 1.87, "its_most_changed_bonds_free_and_adsorbed_ang": {"Si–H": [[1.482, 1.777], [1.482, 1.711], [1.482, 1.483]]}, "angles_free_and_adsorbed_deg": {"at its bonded Si": [[111.5, 111.5, 111.5], [92.6, 93.6, 99.7]]}, "largest_move_in_the_slab_but_for_H_ang": {"W": 0.11}, "shortest_distance_to_its_periodic_images_ang": 8.29}, "parts_of_the_energy_eV": {"straining_the_slab": 0.18, "straining_the_adsorbate": 1.2, "joining_the_two_in_those_shapes": -5.71}, "rVV10's_term_within_the_whole_eV": -0.27, "bader_charges_e": {"net_on_the_adsorbate's_atoms": -0.57, "at_its_closest_bonds_before_and_after": {"adsorbate Si (which had bonds to 3 H)": [2.07, 1.2], "adsorbate H (which had bonds to 1 Si)": [-0.69, -0.53], "surface W": [-0.06, 0.0]}}, "dipole_of_the_free_adsorbate_debye": 0.02, "work_function_clean_and_covered_eV": [4.99, 4.83], "d_band_centre_of_the_clean_site_from_the_fermi_level_eV": {"W": 0.0}, "moments_muB": {"free_adsorbate": 1.0, "clean_slab": 0.0, "slab_with_the_adsorbate": 0.0, "of_which_on_the_adsorbate_by_hirshfeld": 0.0}, "vibrations": {"about": "Harmonic and unscaled. The slab is fixed. Modes against the surface are rough, and those under 100 cm⁻¹ aren't listed.", "free_per_cm": [2242, 2241, 2203, 932, 931, 718], "adsorbed_per_cm": [2204, 1590, 1589, 1107, 868, 617, 546, 539, 395, 359, 226, 194], "change_of_zero_point_energy_on_adsorption_eV": 0.06}, "structure": {"about": "In Å, from the slab's nearest atom, with z along the outward normal.", "cell_ang": [[10.951, 0.0, 0.0], [-3.65, 10.325, 0.0], [0.0, 0.0, 24.0]], "adsorbate": ["Si 1.53 -1.01 1.79", "H -0.01 -0.12 1.82", "H 0.93 -2.62 1.77", "H 1.67 -1.01 3.26"], "nearest_atoms_of_the_slab": ["W 0.00 0.00 0.00", "W 0.95 -2.66 -0.06", "W 2.82 0.00 -0.09", "W 3.71 -2.60 -0.06", "W -2.70 -0.03 -0.08", "W -1.80 -2.62 -0.11", "W 1.88 -5.22 -0.09", "W -0.88 2.56 -0.08", "W -0.87 -5.20 -0.12", "W 1.86 2.55 -0.10"]}}, "as_the_other_functionals_relaxed_it": {"rev-vdW-DF2": {"lattice_longer_by_percent": 0.3, "bond_from_its_Si_to_W_ang": 2.5}, "vdW-DF2": {"lattice_longer_by_percent": 2.7, "bond_from_its_Si_to_W_ang": 2.54}, "RPBE": {"lattice_longer_by_percent": 1.1, "bond_from_its_Si_to_W_ang": 2.52}}, "orbital_levels_from_the_vacuum_eV": {"about": "An empty level within 1.2 eV of the vacuum is left out.", "r²SCAN+rVV10": {"free_adsorbate": {"highest_filled": -5.62, "lowest_empty": -2.9}}}, "notes_on_the_results": {"doubts": ["It counts as whole, but has 1 Si–H bond stretched by over 18%, and so has gone part of the way to a reaction."]}, "runs_below": "They are those on the slab with its adsorbate, and any that ran out of memory. The references' had like inputs, and are left out with their warnings. The first steps were stopped after six on purpose, which the DFT code can call a failure.", "run_times": ["relaxations with a learned potential, and not DFT (68 atoms): 19 s on one shared H100.", "search for poses with the learned potential PET-MAD-S 1.6.0 and D3 (68 atoms): 392 s on 16 vCPUs (Intel Xeon).", "r²SCAN+rVV10 first steps from several poses in the DFT code (68 atoms): 960 s on 8 vCPUs (AMD EPYC).", "r²SCAN+rVV10 forces at displaced structures, for vibrations, in the DFT code (68 atoms): 2,016 s on 8 vCPUs (AMD EPYC).", "r²SCAN+rVV10 single point (68 atoms): 574 s on 16 vCPUs (AMD EPYC).", "rev-vdW-DF2 relaxation (68 atoms): 170 s on 8 vCPUs (AMD EPYC).", "rev-vdW-DF2 single point (68 atoms): 69 s on 8 vCPUs (AMD EPYC).", "vdW-DF2 relaxation (68 atoms): 216 s on 8 vCPUs (AMD EPYC).", "vdW-DF2 single point (68 atoms): 109 s on 8 vCPUs (AMD EPYC).", "RPBE relaxation (68 atoms): 141 s on 8 vCPUs (AMD EPYC).", "RPBE single point (68 atoms): 72 s on 8 vCPUs (AMD EPYC)."]}